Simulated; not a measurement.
{"formula": "CaFeRhGe2", "space_group": "I-4m2", "property": "altermagnetism and spin splitting", "method": {"name": "r²SCAN", "program": "dft", "known_error": "Its classing of a given order agreed with a second analysis for all 137 antiferromagnets in our tests, so it is as sure as the calculated order and structure."}, "notes": ["In the calculated order, spins are opposed in half of the Fe–Fe pairs at 4.05 Å and in all at 5.72 Å. The real crystal's pattern can be another.", "The remaining notes are on the crystal's structure and ground state.", "r²SCAN puts the magnetic metals Cr, Fe and Co too low in energy beside many of their compounds, so one that has been made can seem unstable, most of all where that element is among its competing phases.", "r²SCAN can give a metal moments that are too large, or that the real one lacks, and can choose the wrong order."], "caution": "The crystal's structure or ground state is in some doubt; see the notes after the results.", "structure": {"cell": {"a": 4.046, "c": 10.683}, "sites": [["Ca", "2a", 0, 0, 0], ["Fe", "2c", 0, 0.5, 0.25], ["Rh", "2d", 0, 0.5, 0.75], ["Ge", "4e", 0, 0, 0.3786]], "relaxed_in": "r²SCAN", "starting_structure": "a calculated one, made by putting other elements into a structure from the Materials Project or the Crystallography Open Database and relaxing it with the learned potential PET-OMat"}, "values": {"is_altermagnet": false, "largest_spin_moment_within_a_sphere_μB": 2.69}, "ground_state": {"method": "r²SCAN", "program": "dft", "energy_above_hull_meV_per_atom": 53, "magnetic_order": "antiferromagnetic"}, "notes_on_the_results": {"notes": ["It isn't an altermagnet, since a translation takes one spin's atoms to the other's, which makes the two spins' bands the same at every k-point. None of the orders that were searched is one.", "The remaining notes are on the crystal's structure and ground state.", "In its magnetic order, a distortion strains the crystal by up to 0.8% and shifts atoms by up to 0.01 Å, which is averaged out in the structure that is given."]}}